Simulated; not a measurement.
{"material": "amorphous Hf₄₅Ba₂₉Al₁₉Ta₇ oxide", "family": "amorphous high-κ oxides", "design": {"base": "Hf", "second": "Ba", "second_percent": 29, "third": "Ta", "third_percent": 7, "fourth": "Al", "fourth_percent": 19, "nitrogen": 0}, "nominal_atomic_percent": {"Al": 7.17, "Ba": 10.94, "Hf": 16.98, "O": 62.26, "Ta": 2.64}, "method": "One cell of this glass, which learned potentials quenched from the melt and DFT then relaxed. One cell's values scatter about the glass's. Springs kept the hot anions from pairing. So fast a quench leaves more disorder than a real glass has, and the composition may really crystallise or unmix. VASP then calculated the cells in r²SCAN+rVV10 at one k-point, without spin. A cell counts as relaxed if no force is over 0.15 eV/Å. A learned potential proposes how the ions follow a strain or a field, and directions in which it slides are pinned. That can leave one cell's modulus a fifth too high. The moduli are Voigt's averages, an upper bound. Neighbours are counted within 1.32 times the cation's usual distance to its three nearest anions, and their means are over the cations. The mean bond length averages each kind of bond's median. The formation energy is from the elements' crystals and molecules, whose runs had their own cutoff and k-meshes, with no correction. The electrons' responses are plain r²SCAN's. The spectrum is of independent electrons on a finer mesh, with the empty bands raised by HSE06's shift. Tauc's line is fitted where α is 30,000 to 200,000 per cm, and no gap is given where it ends well below the cells' lowest transitions. The index is at 633 nm, from ε∞ in a finite field, with that spectrum's dispersion.", "check_against_measurements": {"summary": "Against measurements on dense films and bulk glasses of oxides and oxynitrides, this method's mean error, and its root-mean-square error in a change, were: density 1% low and 5% (45 cases); Young's modulus 18% low and 21% (29 cases); index 1% high and 3% (34 cases); dielectric constant κ 3% low and 37% (76 cases); Tauc gap 13% low and 23% (31 cases, and 1 with no value). Over amorphous materials of all sorts, they were 1% high and 2% for 50 bond lengths, and 1% high and 13% for 53 coordination numbers. No formation energy or thermal conductivity was compared.", "properties": {"density": {"bar": "met", "least_change_taken_as_resolved": "12%"}, "Young's modulus": {"bar": "missed, with an error in a change of 21% (23% among films), against a bar of 11% and 64% for predicting no change", "least_change_taken_as_resolved": "26%"}, "refractive index": {"bar": "missed, with an error in a change of 4.1% among films, against a bar of 3.5% and 19% for predicting no change", "least_change_taken_as_resolved": "7%"}, "dielectric constant κ": {"bar": "missed, with an error in a change of 37% (45% among films), against a bar of 15% and 90% for predicting no change", "least_change_taken_as_resolved": "57%"}, "Tauc gap": {"bar": "missed, with an error in a change of 23%, against a bar of 9% and 39% for predicting no change", "least_change_taken_as_resolved": "26%"}, "mean bond length": {"bar": "missed, with an error in a change of 2.7% among films, against a bar of 2% and 22% for predicting no change", "least_change_taken_as_resolved": "4%"}, "mean coordination number": {"bar": "missed, with an error in a change of 13% (15% among films), against a bar of 10% and 69% for predicting no change", "least_change_taken_as_resolved": "17%"}}}, "atoms_in_the_cell": {"Al": 7, "Ba": 11, "Hf": 17, "O": 63, "Ta": 3}, "density_g_per_cm3": 7.104, "youngs_modulus_gpa": 100.547, "mean_coordination": 6.316, "mean_bond_length_angstrom": 2.31, "formation_energy_ev_per_atom": -3.507, "bulk_modulus_gpa": 90.486, "shear_modulus_gpa": 38.237, "failures": [], "structure_from_the_learned_potential": {"cubic_cell_side_angstrom": 11.414, "positions_angstrom": {"Al": [[5.878, 3.827, 3.912], [3.425, 6.955, 7.879], [1.321, 11.324, 0.968], [11.076, 5.324, 10.141], [6.217, 2.054, 1.453], [4.014, 0.969, 11.094], [1.121, 7.733, 8.889]], "Ba": [[4.204, 8.813, 11.007], [0.134, 7.131, 5.968], [7.899, 11.123, 10.467], [3.431, 10.653, 7.328], [1.384, 5.896, 1.754], [6.611, 8.662, 6.446], [2.512, 2.28, 3.198], [9.247, 9.548, 2.826], [0.451, 1.455, 9.999], [4.925, 11.226, 3.61], [10.39, 10.946, 6.649]], "Hf": [[8.362, 3.569, 11.171], [5.236, 5.364, 1.109], [1.137, 2.172, 6.858], [6.862, 1.371, 6.353], [2.819, 4.406, 9.907], [11.335, 8.579, 0.099], [3.88, 3.656, 6.765], [5.703, 2.466, 9.3], [8.316, 5.36, 5.769], [6.228, 5.876, 8.821], [10.564, 2.435, 1.699], [11.083, 4.046, 4.578], [8.27, 1.598, 3.49], [9.051, 3.264, 7.971], [7.646, 7.365, 0.07], [3.279, 6.026, 4.657], [8.676, 5.174, 2.443]], "O": [[7.811, 3.458, 6.365], [7.235, 3.987, 9.291], [2.909, 2.138, 5.856], [9.708, 4.266, 9.665], [0.21, 2.219, 5.126], [11.238, 6.533, 11.403], [5.793, 11.157, 6.226], [2.215, 8.173, 7.529], [8.841, 7.11, 1.742], [9.881, 4.344, 1.04], [7.829, 2.979, 1.879], [10.083, 4.509, 6.5], [0.599, 8.544, 1.979], [4.047, 9.024, 2.366], [6.769, 5.923, 6.889], [5.383, 3.603, 2.203], [5.237, 2.287, 7.318], [0.89, 1.631, 1.14], [6.635, 9.05, 3.754], [7.378, 5.159, 0.69], [6.796, 9.092, 0.021], [8.396, 0.576, 5.249], [9.466, 3.304, 3.583], [4.151, 6.077, 2.763], [11.161, 6.519, 8.794], [2.026, 7.522, 4.061], [1.51, 8.583, 10.378], [7.969, 6.816, 9.428], [1.903, 10.964, 2.566], [3.468, 5.019, 0.294], [4.73, 7.461, 4.939], [11.292, 10.616, 0.246], [1.275, 0.412, 7.594], [1.47, 5.002, 4.829], [9.058, 7.205, 6.823], [5.001, 7.539, 8.323], [3.804, 2.555, 10.27], [9.767, 5.802, 4.177], [3.441, 5.718, 6.653], [9.438, 8.499, 10.617], [2.799, 10.097, 4.902], [4.606, 1.234, 1.305], [7.166, 5.065, 3.984], [6.186, 7.095, 1.727], [0.468, 3.697, 2.729], [5.671, 6.424, 10.754], [2.622, 11.336, 11.166], [4.696, 4.411, 8.705], [11.1, 8.872, 8.216], [9.613, 1.966, 11.308], [9.869, 0.786, 2.633], [5.209, 0.457, 9.841], [2.501, 6.314, 9.248], [2.205, 3.498, 7.988], [6.358, 2.218, 4.456], [11.383, 9.524, 4.568], [7.03, 0.607, 2.258], [8.471, 9.567, 8.178], [4.406, 4.207, 4.806], [10.6, 2.076, 7.807], [0.952, 4.149, 10.456], [6.676, 2.31, 11.138], [7.701, 1.581, 8.264]], "Ta": [[5.273, 7.919, 3.161], [1.607, 9.391, 3.671], [9.408, 8.022, 8.595]]}}, "structure_relaxed_by_dft": {"cubic_cell_side_angstrom": 11.368, "positions_angstrom": {"Al": [[5.867, 3.814, 3.902], [3.414, 6.944, 7.857], [1.311, 11.262, 0.97], [11.026, 5.304, 10.082], [6.196, 2.029, 1.444], [3.988, 0.947, 11.04], [1.122, 7.714, 8.882]], "Ba": [[4.193, 8.793, 10.931], [0.145, 7.074, 5.968], [7.91, 11.094, 10.441], [3.444, 10.612, 7.339], [1.358, 5.867, 1.734], [6.597, 8.644, 6.42], [2.527, 2.307, 3.141], [9.168, 9.536, 2.836], [0.467, 1.423, 9.94], [4.889, 11.178, 3.603], [10.358, 10.903, 6.613]], "Hf": [[8.321, 3.554, 11.117], [5.228, 5.339, 1.111], [1.133, 2.16, 6.814], [6.832, 1.36, 6.322], [2.803, 4.381, 9.867], [11.264, 8.554, 0.114], [3.85, 3.647, 6.739], [5.678, 2.438, 9.248], [8.289, 5.345, 5.736], [6.206, 5.849, 8.788], [10.526, 2.413, 1.67], [11.042, 4.016, 4.556], [8.246, 1.588, 3.471], [9.014, 3.247, 7.936], [7.615, 7.349, 0.067], [3.279, 6.003, 4.644], [8.658, 5.165, 2.427]], "O": [[7.775, 3.442, 6.321], [7.197, 3.971, 9.245], [2.889, 2.139, 5.803], [9.661, 4.263, 9.611], [0.166, 2.176, 5.099], [11.152, 6.517, 11.335], [5.748, 11.109, 6.177], [2.207, 8.161, 7.517], [8.82, 7.103, 1.739], [9.848, 4.322, 1.029], [7.815, 2.943, 1.851], [10.05, 4.483, 6.481], [0.592, 8.529, 1.981], [4.001, 8.99, 2.356], [6.74, 5.899, 6.855], [5.379, 3.578, 2.2], [5.201, 2.265, 7.273], [0.905, 1.622, 1.118], [6.61, 9.027, 3.738], [7.363, 5.146, 0.69], [6.754, 9.076, 0.025], [8.362, 0.547, 5.227], [9.423, 3.294, 3.556], [4.135, 6.049, 2.752], [11.122, 6.49, 8.732], [2.004, 7.477, 4.044], [1.513, 8.537, 10.383], [7.954, 6.775, 9.386], [1.886, 10.935, 2.575], [3.461, 4.979, 0.3], [4.708, 7.442, 4.931], [11.216, 10.59, 0.238], [1.292, 0.407, 7.567], [1.488, 4.94, 4.815], [9.021, 7.201, 6.778], [4.993, 7.524, 8.3], [3.756, 2.516, 10.2], [9.757, 5.776, 4.159], [3.404, 5.704, 6.642], [9.367, 8.488, 10.583], [2.782, 10.046, 4.916], [4.577, 1.232, 1.296], [7.145, 5.055, 3.96], [6.174, 7.068, 1.721], [0.466, 3.678, 2.708], [5.663, 6.407, 10.711], [2.606, 11.254, 11.113], [4.672, 4.385, 8.672], [11.07, 8.864, 8.249], [9.576, 1.949, 11.228], [9.851, 0.769, 2.627], [5.189, 0.437, 9.79], [2.501, 6.299, 9.229], [2.173, 3.487, 7.96], [6.344, 2.201, 4.432], [11.309, 9.468, 4.575], [7.012, 0.582, 2.236], [8.435, 9.544, 8.142], [4.412, 4.2, 4.801], [10.544, 2.041, 7.77], [0.937, 4.127, 10.427], [6.632, 2.308, 11.09], [7.652, 1.574, 8.236]], "Ta": [[5.243, 7.893, 3.144], [1.588, 9.353, 3.674], [9.374, 7.999, 8.566]]}}, "run_times": ["melt and quench on the learned potential PET-MAD-S 1.6 (with VASP's single points, to correct its pressure), 6 runs (100 to 101 atoms): 5,413 to 7,638 s each on 4 vCPUs (AMD EPYC, Intel Xeon).", "r²SCAN+rVV10 relaxation in VASP, 6 runs (100 to 101 atoms): 484 to 3,318 s each on 16 vCPUs (AMD EPYC, Intel Xeon).", "r²SCAN response to a field in VASP, 4 runs (100 to 101 atoms): 1,097 to 3,148 s each on 16 vCPUs (AMD EPYC, Intel Xeon).", "r²SCAN+rVV10 force constants in VASP, 4 runs (100 to 101 atoms): 679 to 946 s each on 16 vCPUs (AMD EPYC).", "r²SCAN+rVV10 elastic constants in VASP, 6 runs (100 to 101 atoms): 629 to 2,509 s each on 16 vCPUs (AMD EPYC).", "HSE06 levels in VASP, 4 runs (100 to 101 atoms): 142 to 418 s each on 16 vCPUs (AMD EPYC, Intel Xeon).", "r²SCAN optical spectrum in VASP, 4 runs (100 to 101 atoms): 549 to 1,081 s each on 16 vCPUs (AMD EPYC, Intel Xeon)."]}